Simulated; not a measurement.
{"formula": "ZrTaIr2", "space_group": "Amm2", "property": "electric field gradients and quadrupole couplings", "method": {"name": "r²SCAN", "program": "dft", "known_error": "These runs use's own PAW data, which differ from the ground state's."}, "notes": ["The gradients are for atoms at rest. Vzz is the tensor's principal value of largest size. A coupling is the size of eQVzz/h, for the isotope's tabulated quadrupole moment Q (Stone, IAEA, INDC(NDS)-0833, 2021). A site's number counts its element's sites in the structure's order.", "Spin–orbit coupling is left out, which can move the gradients at and beside Ta and Ir. In our tests it moved some heavy elements' by next to nothing, and Bi's in Bi₂Se₃ by over half."], "caution": "Some of these results are doubtful; see the notes after them.", "values": {"sites": {"Zr": {"Vzz_1e21_V_per_m2": 5.21, "asymmetry": 0.59, "isotope": "91Zr", "quadrupole_coupling_size_MHz": 22.2, "highest_NQR_line_MHz": 6.29}, "Ta": {"Vzz_1e21_V_per_m2": 3.85, "asymmetry": 0.18, "isotope": "181Ta", "quadrupole_coupling_size_MHz": 295, "highest_NQR_line_MHz": 63.1}, "Ir1": {"Vzz_1e21_V_per_m2": 18.1, "asymmetry": 0.29, "Vzz_axis": "along b", "isotope": "191Ir", "quadrupole_coupling_size_MHz": 357, "highest_NQR_line_MHz": 181}, "Ir2": {"Vzz_1e21_V_per_m2": -26.4, "asymmetry": 0.55, "Vzz_axis": "along c (towards a neighbouring Ta)", "isotope": "191Ir", "quadrupole_coupling_size_MHz": 521, "highest_NQR_line_MHz": 274}}}, "structure": {"cell": {"a": 4.378, "b": 3.091, "c": 10.212}, "sites": [["Zr", "2a", 0, 0, 0], ["Ta", "2b", 0.5, 0, 0.2885], ["Ir", "2a", 0, 0, 0.7394], ["Ir", "2b", 0.5, 0, 0.5535]], "relaxed_in": "r²SCAN", "starting_structure": "a calculated one from the Alexandria database"}, "ground_state": {"method": "r²SCAN", "program": "dft", "energy_above_hull_meV_per_atom": 38, "magnetic_order": "none"}, "notes_on_the_results": {"notes": ["By Löwdin's projections in the DFT code, Ir1's d orbitals hold 7.95 electrons, and dxy + dx²−y² − (dxz + dyz)/2 − dz² is +0.05, with z along the axis of Vzz; Ir2's d orbitals hold 7.98 electrons, and dxy + dx²−y² − (dxz + dyz)/2 − dz² is −0.02, with z along the axis of Vzz. These counts move charge from anions to cations, so they compare only between sites with like neighbours, and to about 0.03 electron. A positive imbalance makes Vzz more positive, but uneven p orbitals, which aren't counted, often outweigh it.", "The gradient at Ir1 and Ir2 is less sure than the known error says.", "At Zr and Ta, a coarser mesh of k-points may change the gradient by up to a quarter, or by 0.04 × 10²¹ V/m² where it is small.", "The remaining notes are on the crystal's structure and ground state.", "The crystal's relaxation began in space group Pm with 4 atoms in the primitive cell, and ended within 0.03 Å of the higher symmetry of space group Amm2."]}, "run_times": {"this_property": ["r²SCAN single point with electric field gradients (4 atoms, 14,592 k-points): 54 s on 16 vCPUs (Intel Xeon).", "r²SCAN single point with electric field gradients on a coarser k-mesh as a check (4 atoms, 5,832 k-points): 4.4 min on 4 vCPUs (Intel Xeon).", "r²SCAN single point (4 atoms, 2,940 k-points): 42 s on 4 vCPUs (AMD EPYC).", "Together these used 35 vCPU-minutes."]}}